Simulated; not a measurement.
{"formula": "Ta2PtSe2S4", "space_group": "C2/m", "property": "plasma frequency and Fermi velocity", "method": {"name": "r²SCAN+rVV10", "program": "The DFT code and BoltzTraP2 26.3.1", "known_error": "In our tests on 28 metals, its plasma frequencies missed the measured ones by 13% in the median and were mostly too high, most of all in the magnets Fe and FeSn, at 1.7 and 2.6 times the measured."}, "notes": ["BoltzTraP2 interpolated the bands from 2444 irreducible k-points. The sums over the Fermi surface are at 300 K, without spin–orbit coupling. The plasma frequency is Drude's, unscreened. All electrons are taken to have one mean free path λ, which isn't calculated. Correlations that make electrons heavier are left out."], "structure": {"cell": {"a": 12.248, "b": 3.308, "c": 9.991, "beta": 115.13}, "sites": [["Pt", "2a", 0, 0, 0], ["Ta", "4i", 0.3188, 0, 0.706], ["Se", "4i", 0.0029, 0, 0.2475], ["S", "4i", 0.2092, 0, 0.1265], ["S", "4i", 0.3322, 0, 0.4531]], "relaxed_in": "r²SCAN+rVV10", "starting_structure": "a calculated one from the Open Quantum Materials Database"}, "values": {"plasma_frequency_eV": 2.29, "rms_fermi_velocity_1e5_m_per_s": 5.77, "resistivity_times_mean_free_path_1e-16_ohm_m2": 54.8, "lowest_plasma_frequency_eV": 0.26, "highest_plasma_frequency_eV": 3.79, "resistivity_times_mean_free_path_along_best_axis_1e-16_ohm_m2": 20.4, "resistivity_times_mean_free_path_along_worst_axis_1e-16_ohm_m2": null}, "ground_state": {"method": "r²SCAN+rVV10", "program": "dft", "energy_above_hull_meV_per_atom": 22, "magnetic_order": "none"}, "notes_on_the_results": {"notes": ["The plasma frequency is 3.79 eV along b, 1.16 at 12° from the normal to the ab plane and 0.26 at 12° from a, with a root mean square of 2.29. On their own k-mesh, these sums have 0.12 states per eV and atom at the Fermi level.", "The resistivity times λ is 20.4 × 10⁻¹⁶ Ω m² along b, 185 at 12° from the normal to the ab plane and 3400 at 12° from a, with a harmonic mean of 54.8. A product of over 999 isn't given as a value, since it is only rough, and the k-mesh's noise can make it far too low."]}, "run_times": {"this_property": ["r²SCAN+rVV10 single point with band energies, 8 runs (9 atoms, 288 k-points): from 11 s (bands at 320 k-points) to 26 s (bands at 1,222 k-points) on 16 vCPUs (AMD EPYC), summing to 2.3 min.", "BoltzTraP2, band interpolation and Boltzmann transport, 4 runs (9 atoms, 4 bands): from 2 s (125 irreducible k-points) to 24 s (2,444 irreducible k-points) on 4 vCPUs (AMD EPYC), summing to 33 s.", "Together these used 39 vCPU-minutes."]}}